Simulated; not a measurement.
{"formula": "MnPd2O6", "space_group": "P-31m", "property": "refractive index and optical absorption", "method": {"name": "r²SCAN+rVV10 by independent particles, moved to HSE06's gap, without excitons, local fields, phonons or spin–orbit coupling", "program": "dft", "known_error": "We have no test on magnets, and in our tests on 54 other crystals with direct gaps over 1.2 eV, it missed the refractive index measured below the gap by 3% on average."}, "notes": ["In a magnet one shift for all transitions is crude, and those within an ion's own shell, which colour many such crystals, are missing. Local fields would lower the index and the absorption most for light polarised perpendicular to its layers. In our tests on four layered semiconductors, that index less the one within the layers was 0.2 to 0.6 too high, so a large birefringence may be half the real one, and a small one many times too small or of the wrong sign.", "The onsets share the error of HSE06's gap. In our tests on 44 magnetic insulators of 3d metals, HSE06 missed the measured gap, mostly an edge of absorption, by 0.7 eV on average, and was usually too wide.", "Coordinates of k are in the reciprocal axes of the conventional cell.", "The remaining notes are on the crystal's structure and ground state.", "Without a U, the gap in r²SCAN+rVV10 of a compound with moments on an open d shell can be several times too narrow.", "r²SCAN+rVV10 can choose the wrong magnetic order, or give one to a crystal that really has none."], "caution": "The crystal's structure or ground state is in some doubt; see the notes after the results.", "structure": {"cell": {"a": 5.163, "c": 4.27}, "sites": [["Mn", "1a", 0, 0, 0], ["Pd", "2c", "1/3", "2/3", 0], ["O", "6k", 0.3208, 0, 0.2256]], "relaxed_in": "r²SCAN+rVV10", "starting_structure": "a calculated one from the Alexandria database"}, "values": {"refractive_index_at_long_wavelengths": 2.79, "electronic_permittivity": 7.81, "refractive_index_at_589_nm": 3.03, "refractive_index_at_589_nm_by_polarisation": {"across c": 3.27, "along c": 2.49}, "birefringence_at_long_wavelengths": 0.665, "birefringence_at_589_nm": 0.778, "abbe_number": 9.3, "onset_of_direct_absorption_at_1_per_μm_eV": 3.1, "onset_above_band_gap_eV": 0.51, "onset_of_direct_absorption_at_10_per_μm_eV": 3.36, "direct_absorption_at_589_nm_per_μm": 0, "efficiency_of_an_ideal_solar_cell_0.5_μm_thick_by_direct_absorption_percent": 2.8}, "ground_state": {"method": "r²SCAN+rVV10", "program": "dft", "energy_above_hull_meV_per_atom": 70, "magnetic_order": "ferromagnetic", "kind_of_order_is_decided_in_this_method": false}, "notes_on_the_results": {"notes": ["Every transition is moved up by 1.26 eV, which makes the least direct gap 3.09 eV, as in HSE06. The band gap in HSE06 is 2.60 eV, and without a phonon or the flip of a spin nothing is absorbed between the two.", "The transition across r²SCAN+rVV10's least direct gap, at a point near k = (0.51, −0.24, 0.32), is weak: its Kane energy 2|p|²/m is 0.24 eV, as a mean over polarisations (0.06 across c and 0.60 along c). The first transition at that point whose mean Kane energy is 1 eV or more lies 0.86 eV higher.", "The polarisations' onsets lie close together: their spread, from where one reaches 1 per μm to where all do, is 0.06 eV.", "Up to 10 eV, the mean ε₂, smoothed, has peaks of 15 at 4.4 eV, 11 at 5.9 eV and 2.4 at 9.5 eV.", "Sunlight (AM1.5G) offers 5.1 mA/cm² above the band gap of 2.60 eV, of which a film 500 nm thick on a mirror, with no reflection at its front, absorbs 1.3 by direct transitions. With only the radiative loss of a perfect absorber with that gap, a film's efficiency would be 2.8%.", "The remaining notes are on the crystal's structure and ground state.", "The magnetic order is undecided, since the lowest states are too close to rank with confidence.", "The gap depends on the order: in r²SCAN+rVV10 and on the same k-points, another state, with opposed spins and no net moment, has a gap that is 0.20 eV wider."]}, "run_times": {"this_property": ["HSE06 single point with band energies (9 atoms, 80 k-points, bands at 5 k-points, spin-polarised): 17 s on 16 vCPUs (AMD EPYC).", "r²SCAN+rVV10 single point with independent-particle optics, 2 runs (9 atoms, 490 k-points, spin-polarised): 50 s (1 k-point for the optics, 28 empty bands) and 7.7 min (39 empty bands) on 4 vCPUs (AMD EPYC).", "Together these used 39 vCPU-minutes."]}}